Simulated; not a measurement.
{"title": "The resistivity that Zr3Al's own point defects add", "method": "Plane-wave PAW DFT, at 570 eV with a Fermi–Dirac smearing of 0.1 eV. In a small cell of 64 sites, r²SCAN relaxed each defect from one or more shaken starts with no symmetry, and the lowest end was searched for lower electronic and magnetic states in each functional but LAK, which is run without spin, and only where r²SCAN finds no moment. A moment that gains under 0.01 eV is dropped. That form, and up to two within 0.2 eV of it, were then relaxed with their symmetry held in a large cell of 216 sites at the crystal's own lattice, which chose between them. The resistivity is that of a lone defect in the infinite metal, to all orders in the large cell's self-consistent potential (on 3×3×3 k-points), and is averaged over its equivalent sites and orientations. One at.% is one defect for each 100 of the crystal's atoms. PBEsol, RPBE and LAK take the same structure, scaled to their own volume of the crystal. It's the cold, dilute limit, with no phonons, clusters or Kondo effect, and with no spin–orbit coupling unless that is named.", "our tests": "In our r²SCAN tests on about ten symmetric defects in six good metals, a denser mesh or a smearing of 0.04 eV changed the resistivity by at most 2%, and a cell of half the size by at most 4% (or 5% for one very weak scatterer). On 28 impurities' places, about twice as many fresh starts of the same kinds found nothing lower by more than about 0.01 eV, but other kinds of start often did. The functionals' spread is no bound on the error.", "lab check": "This method passed its lab check on elemental metals. The main method differed from the measured residual resistivities of 67 solutes and vacancies, in 12 elemental metals, by 30% on average, where our limit for passing is 35%. The 6 vacancies were off by a factor of 1.6 on average (5 too high), and the 12 solutes in cobalt by a factor of 1.6 on average (11 too low). The worst was a magnetic solute, too low by a factor of 4.9 in r²SCAN, but within a quarter in three other functionals. The main method differed from 6 less certain values, among them Ru's only two, by a factor of 2.3 on average. We found no measurement for Rh, Ir or a compound.", "host": {"formula": "Zr3Al", "structure": "L12", "space group": "Pm-3m (221)", "a, b and c in r²SCAN, Å": [4.379, 4.379, 4.379]}, "defects": [{"defect": "Zr begun between the sites, with a host atom displaced", "the added resistivity in the dilute limit, in µΩ·cm per at.%, as a mean over directions": {"r²SCAN": 63.3, "PBEsol": 61.4, "RPBE": 63.0, "LAK": 67.1}, "the methods' range, as % of their mean": 9, "that resistivity from the small cell, in r²SCAN": {"relaxed": 66.5}, "the relaxed defect, in r²SCAN": {"nearest atoms' distances from it, Å (and those of their sites in the perfect crystal)": ["1 Al at 3.04 (0.15)", "4 Zr at 3.13 (2.99)", "4 Zr at 3.20 (3.10)", "4 Zr at 3.23 (3.21)"], "largest move of a host atom, Å": 3.2, "swelling of the crystal at a fixed number of sites, Å³, from the stress": 36.3}, "search": {"starts": 4, "of which ended in this form": 2, "next lowest ends, in r²SCAN": [{"eV higher, in the small cell": 0.88, "nearest atoms": {"Zr": 3, "Al": 1}, "shortest distance, Å": 2.33}]}, "doubts": ["Some of these results are doubtful; see the notes after them."], "notes_on_the_results": {"doubts": ["A host atom has moved 3.20 Å from its site, so the name says only how the defect began, and the method is less reliable for it."]}}, {"defect": "Al begun between the sites, with a host atom displaced", "the added resistivity in the dilute limit, in µΩ·cm per at.%, as a mean over directions": {"r²SCAN": 49.4, "PBEsol": 46.9, "RPBE": 48.9, "LAK": 51.5}, "the methods' range, as % of their mean": 9, "that resistivity from the small cell, in r²SCAN": {"relaxed": 48.6}, "the relaxed defect, in r²SCAN": {"nearest atoms' distances from it, Å (and those of their sites in the perfect crystal)": ["1 Al at 2.40 (0.68)", "4 Zr at 2.80 (2.66)"], "largest move of a host atom, Å": 1.72, "swelling of the crystal at a fixed number of sites, Å³, from the stress": 25.6, "Bader charge, e": -0.89, "host atoms' median Bader charges, e": {"Zr": 0.42, "Al": -1.25}}, "search": {"starts": 8, "of which ended in this form": 1, "next lowest ends, in r²SCAN": [{"eV higher, in the large cell": 0.0, "nearest atoms": {"Al": 2, "Zr": 4}, "shortest distance, Å": 2.4}, {"eV higher, in the small cell": 1.5, "nearest atoms": {"Zr": 6}, "shortest distance, Å": 2.47}]}, "doubts": ["Some of these results are doubtful; see the notes after them."], "notes_on_the_results": {"doubts": ["A host atom has moved 1.72 Å from its site, so the name says only how the defect began, and the method is less reliable for it.", "Another form lies within 0.04 eV, and may be the real one."]}}, {"defect": "a vacancy on the Zr site", "the added resistivity in the dilute limit, in µΩ·cm per at.%, as a mean over directions": {"r²SCAN": 29.7, "PBEsol": 27.3, "RPBE": 29.3, "LAK": 32.4}, "the methods' range, as % of their mean": 17, "that resistivity from the small cell, in r²SCAN": {"relaxed": 28.9, "with the host's atoms left on their sites": 28.6}, "the relaxed defect, in r²SCAN": {"nearest atoms' distances from the empty site, Å (and those of their sites in the perfect crystal)": ["8 Zr at 3.01 (3.10)", "4 Al at 3.16 (3.10)"], "largest move of a host atom, Å": 0.09, "swelling of the crystal at a fixed number of sites, Å³, from the stress": -9.4}, "search": {"starts": 1}}, {"defect": "a vacancy on the Al site", "the added resistivity in the dilute limit, in µΩ·cm per at.%, as a mean over directions": {"r²SCAN": 5.52, "PBEsol": 4.65, "RPBE": 5.13, "LAK": 6.53}, "the methods' range, as % of their mean": 34, "that resistivity from the small cell, in r²SCAN": {"relaxed": 5.86, "with the host's atoms left on their sites": 4.67}, "the relaxed defect, in r²SCAN": {"nearest atoms' distances from the empty site, Å (and those of their sites in the perfect crystal)": ["12 Zr at 3.14 (3.10)"], "largest move of a host atom, Å": 0.04, "swelling of the crystal at a fixed number of sites, Å³, from the stress": -1.9}, "search": {"starts": 1}}, {"defect": "Zr on the Al site", "the added resistivity in the dilute limit, in µΩ·cm per at.%, as a mean over directions": {"r²SCAN": 12.9, "PBEsol": 13.6, "RPBE": 12.8, "LAK": 13.7}, "the methods' range, as % of their mean": 7, "that resistivity from the small cell, in r²SCAN": {"relaxed": 13.5, "with the host's atoms left on their sites": 12.7}, "the relaxed defect, in r²SCAN": {"nearest atoms' distances from it, Å (and those of their sites in the perfect crystal)": ["12 Zr at 3.15 (3.10)"], "largest move of a host atom, Å": 0.06, "swelling of the crystal at a fixed number of sites, Å³, from the stress": 11.9}, "search": {"starts": 1}}, {"defect": "Al on the Zr site", "the added resistivity in the dilute limit, in µΩ·cm per at.%, as a mean over directions": {"r²SCAN": 32.2, "PBEsol": 31.5, "RPBE": 32.4, "LAK": 32.9}, "the methods' range, as % of their mean": 4, "that resistivity from the small cell, in r²SCAN": {"relaxed": 31.3, "with the host's atoms left on their sites": 30.5}, "the relaxed defect, in r²SCAN": {"nearest atoms' distances from it, Å (and those of their sites in the perfect crystal)": ["8 Zr at 3.03 (3.10)", "4 Al at 3.10 (3.10)"], "largest move of a host atom, Å": 0.07, "swelling of the crystal at a fixed number of sites, Å³, from the stress": -6.4, "Bader charge, e": -0.66, "host atoms' median Bader charges, e": {"Zr": 0.42, "Al": -1.25}}, "search": {"starts": 1}}], "off its composition": {"about": "The host's chemical potentials are those of dilute vacancies and antisites (and of any self-interstitials that were calculated) at a low temperature. An excess is held by the commonest of them, as long as that has under 2% of its sites at 400 °C. Near that limit, or near a switch, several defects share it. In our tests the given value was then up to 45% off at that limit, and up to severalfold or more at a switch. No second phase is allowed for, so a real compound may not get that far off its composition.", "energies of formation at the exact composition, eV": {"Zr begun between the sites, with a host atom displaced": {"r²SCAN": 4.3, "PBEsol": 4.46, "RPBE": 4.04}, "Al begun between the sites, with a host atom displaced": {"r²SCAN": 3.9, "PBEsol": 4.09, "RPBE": 3.71}, "a vacancy on the Zr site": {"r²SCAN": 2.13, "PBEsol": 2.13, "RPBE": 1.94}, "a vacancy on the Al site": {"r²SCAN": 2.37, "PBEsol": 2.25, "RPBE": 2.13}, "Zr on the Al site": {"r²SCAN": 0.86, "PBEsol": 0.87, "RPBE": 0.78}, "Al on the Zr site": {"r²SCAN": 0.86, "PBEsol": 0.87, "RPBE": 0.78}}, "an excess of Zr": {"is held by": {"r²SCAN": "Zr on the Al site", "PBEsol": "Zr on the Al site", "RPBE": "Zr on the Al site"}, "added resistivity in the dilute limit, µΩ·cm for each at.% more Zr": {"r²SCAN": 12.9, "PBEsol": 13.6, "RPBE": 12.8}}, "an excess of Al": {"is held by": {"r²SCAN": "Al on the Zr site", "PBEsol": "Al on the Zr site", "RPBE": "Al on the Zr site"}, "added resistivity in the dilute limit, µΩ·cm for each at.% more Al": {"r²SCAN": 32.2, "PBEsol": 31.5, "RPBE": 32.4}}}, "series": ["The resistivity of compounds for wiring that are off their composition", "The resistivity of self-interstitials in conductors for wiring", "The resistivity of vacancies in conductors for wiring", "The resistivity of antisites in conductors for wiring"], "structures, in r²SCAN": {"crystal": {"primitive vectors, Å": [[4.3786, 0.0, 0.0], [0.0, 4.3786, 0.0], [0.0, 0.0, 4.3786]], "atoms, Å": ["Zr 0 2.1893 2.1893", "Zr 2.1893 2.1893 0", "Zr 2.1893 0 2.1893", "Al 0 0 0"], "supercell, in primitive vectors": [[3, 0, 3], [0, 3, 3], [-3, 0, 3]]}, "Zr begun between the sites, with a host atom displaced": {"place in the crystal, Å": [0.0, 0.0, 4.533], "nearest atoms, from there": ["Zr 0 0 0", "Al 0 0 3.044", "Zr -2.462 0 1.936", "Zr 0 2.462 1.936", "Zr 2.462 0 1.936", "Zr 0 -2.462 1.936", "Zr -2.257 2.257 -0.18", "Zr -2.257 -2.257 -0.18", "Zr 2.257 2.257 -0.18", "Zr 2.257 -2.257 -0.18", "Zr 0 2.22 -2.344", "Zr 2.22 0 -2.344", "Zr 0 -2.22 -2.344", "Zr -2.22 0 -2.344", "Al -4.431 0 -0.202", "Al 0 4.431 -0.202", "Al 0 -4.431 -0.202", "Al 4.431 0 -0.202", "Al 0 0 -4.492", "Zr -2.05 2.05 4.252", "Zr -2.05 -2.05 4.252", "Zr 2.05 2.05 4.252", "Zr 2.05 -2.05 4.252"]}, "Al begun between the sites, with a host atom displaced": {"place in the crystal, Å": [0.0, 0.0, 0.683], "nearest atoms, from there": ["Al 0 0 0", "Al 0 0 -2.402", "Zr 0 2.288 1.613", "Zr 2.288 0 1.613", "Zr 0 -2.288 1.613", "Zr -2.288 0 1.613", "Zr -2.081 -2.081 -0.757", "Zr 2.081 2.081 -0.757", "Zr 2.081 -2.081 -0.757", "Zr -2.081 2.081 -0.757", "Al 0 0 3.699", "Zr 0 2.558 -2.993", "Zr 2.558 0 -2.993", "Zr 0 -2.558 -2.993", "Zr -2.558 0 -2.993", "Al 4.398 0 -0.667", "Al 0 4.398 -0.667", "Al 0 -4.398 -0.667", "Al -4.398 0 -0.667", "Zr -2.202 2.202 3.731", "Zr -2.202 -2.202 3.731", "Zr 2.202 2.202 3.731", "Zr 2.202 -2.202 3.731", "Al 0 0 -5.025"]}, "a vacancy on the Zr site": {"place in the crystal, Å": [0.0, 2.189, 2.189], "nearest atoms, from there": ["Zr -2.102 0 2.154", "Zr 2.102 0 -2.154", "Zr 2.102 -2.154 0", "Zr 2.102 0 2.154", "Zr 2.102 2.154 0", "Zr -2.102 0 -2.154", "Zr -2.102 -2.154 0", "Zr -2.102 2.154 0", "Al 0 -2.231 -2.231", "Al 0 -2.231 2.231", "Al 0 2.231 2.231", "Al 0 2.231 -2.231", "Zr 4.339 0 0", "Zr -4.339 0 0", "Zr 0 0 4.428", "Zr 0 0 -4.428", "Zr 0 4.428 0", "Zr 0 -4.428 0", "Al 4.327 -2.177 -2.177", "Al 4.327 2.177 -2.177", "Al 4.327 2.177 2.177", "Al -4.327 -2.177 2.177", "Al 4.327 -2.177 2.177", "Al -4.327 -2.177 -2.177", "Al -4.327 2.177 -2.177", "Al -4.327 2.177 2.177"]}, "a vacancy on the Al site": {"place in the crystal, Å": [0.0, 0.0, 0.0], "nearest atoms, from there": ["Zr -2.218 -2.218 0", "Zr 0 2.218 2.218", "Zr 2.218 2.218 0", "Zr 2.218 0 2.218", "Zr 0 2.218 -2.218", "Zr 2.218 0 -2.218", "Zr 0 -2.218 -2.218", "Zr 0 -2.218 2.218", "Zr 2.218 -2.218 0", "Zr -2.218 0 -2.218", "Zr -2.218 2.218 0", "Zr -2.218 0 2.218", "Al 4.34 0 0", "Al 0 0 4.34", "Al 0 0 -4.34", "Al 0 4.34 0", "Al 0 -4.34 0", "Al -4.34 0 0"]}, "Zr on the Al site": {"place in the crystal, Å": [0.0, 0.0, 0.0], "nearest atoms, from there": ["Zr 0 0 0", "Zr -2.23 -2.23 0", "Zr 0 2.23 2.23", "Zr 2.23 2.23 0", "Zr 2.23 0 2.23", "Zr 0 2.23 -2.23", "Zr 2.23 0 -2.23", "Zr 0 -2.23 -2.23", "Zr 0 -2.23 2.23", "Zr 2.23 -2.23 0", "Zr -2.23 0 -2.23", "Zr -2.23 2.23 0", "Zr -2.23 0 2.23", "Al 4.361 0 0", "Al 0 0 4.361", "Al 0 0 -4.361", "Al 0 4.361 0", "Al 0 -4.361 0", "Al -4.361 0 0"]}, "Al on the Zr site": {"place in the crystal, Å": [0.0, 2.189, 2.189], "nearest atoms, from there": ["Al 0 0 0", "Zr -2.135 0 2.144", "Zr 2.135 0 -2.144", "Zr 2.135 -2.144 0", "Zr 2.135 0 2.144", "Zr 2.135 2.144 0", "Zr -2.135 0 -2.144", "Zr -2.135 -2.144 0", "Zr -2.135 2.144 0", "Al 0 -2.191 -2.191", "Al 0 -2.191 2.191", "Al 0 2.191 2.191", "Al 0 2.191 -2.191", "Zr 4.399 0 0", "Zr -4.399 0 0", "Zr 0 0 4.442", "Zr 0 0 -4.442", "Zr 0 4.442 0", "Zr 0 -4.442 0", "Al 4.354 -2.181 -2.181", "Al 4.354 2.181 -2.181", "Al 4.354 2.181 2.181", "Al -4.354 -2.181 2.181", "Al 4.354 -2.181 2.181", "Al -4.354 -2.181 -2.181", "Al -4.354 2.181 -2.181", "Al -4.354 2.181 2.181"]}}, "run_times": ["r²SCAN relaxation of the perfect crystal (4 atoms): 7 s on 8 vCPUs (AMD EPYC).", "r²SCAN relaxations from several starts, without symmetry, in the DFT code, 6 runs (63 to 65 atoms): 556 to 2,658 s each on 16 vCPUs (AMD EPYC).", "r²SCAN search for lower electronic states in the DFT code, 6 runs (63 to 65 atoms): 429 to 600 s each on 16 vCPUs (AMD EPYC).", "PBEsol stresses of the perfect crystal, for its volume, in the DFT code (4 atoms): 21 s on 8 vCPUs (AMD EPYC).", "PBEsol search for lower electronic states in the DFT code, 6 runs (63 to 65 atoms): 122 to 215 s each on 16 vCPUs (AMD EPYC).", "RPBE stresses of the perfect crystal, for its volume, in the DFT code (4 atoms): 21 s on 8 vCPUs (AMD EPYC).", "RPBE search for lower electronic states in the DFT code, 6 runs (63 to 65 atoms): 156 to 237 s each on 16 vCPUs (AMD EPYC).", "r²SCAN relaxation, 7 runs (215 to 217 atoms): 130 to 419 s each on 16 vCPUs (AMD EPYC).", "r²SCAN residual resistivity in the DFT code, 16 runs (63 to 217 atoms): 60 to 753 s each on 16 vCPUs (AMD EPYC, Intel Xeon).", "PBEsol residual resistivity in the DFT code, 6 runs (215 to 217 atoms): 292 to 572 s each on 16 vCPUs (AMD EPYC).", "RPBE residual resistivity in the DFT code, 6 runs (215 to 217 atoms): 333 to 593 s each on 16 vCPUs (AMD EPYC, Intel Xeon).", "LAK stresses of the perfect crystal, for its volume, in the DFT code (4 atoms): 19 s on 8 vCPUs (AMD EPYC).", "LAK residual resistivity in the DFT code, 6 runs (215 to 217 atoms): 428 to 672 s each on 16 vCPUs (AMD EPYC).", "r²SCAN single point on the perfect supercell in the DFT code, 2 runs (64 to 216 atoms): 20 to 52 s each on 16 vCPUs (AMD EPYC).", "PBEsol single point on the perfect supercell in the DFT code (216 atoms): 55 s on 16 vCPUs (AMD EPYC).", "RPBE single point on the perfect supercell in the DFT code (216 atoms): 48 s on 16 vCPUs (AMD EPYC).", "r²SCAN stresses of the perfect crystal, for its volume, in the DFT code (4 atoms): 13 s on 8 vCPUs (AMD EPYC)."]}